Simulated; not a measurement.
{"material": "amorphous Zn₅₇Zr₂₇W₁₀Ga₆ oxide", "family": "amorphous oxide semiconductors", "design": {"base": "Zn", "second": "Ga", "second_percent": 6, "third": "W", "third_percent": 10, "fourth": "Zr", "fourth_percent": 27}, "nominal_atomic_percent": {"Ga": 2.4, "O": 60.0, "W": 4.0, "Zn": 22.8, "Zr": 10.8}, "method": "One cell of this glass, which learned potentials quenched from the melt and DFT then relaxed. One cell's values scatter about the glass's. Springs kept the hot anions from pairing. So fast a quench leaves more disorder than a real glass has, and the composition may really crystallise or unmix. VASP then calculated the cells in r²SCAN+rVV10 at one k-point, without spin. A cell counts as relaxed if no force is over 0.15 eV/Å. A learned potential proposes how the ions follow a strain or a field, and directions in which it slides are pinned. That can leave one cell's modulus a fifth too high. The moduli are Voigt's averages, an upper bound. Neighbours are counted within 1.32 times the cation's usual distance to its three nearest anions, and their means are over the cations. The mean bond length averages each kind of bond's median. The formation energy is from the elements' crystals and molecules, whose runs had their own cutoff and k-meshes, with no correction. The electrons' responses are plain r²SCAN's. The spectrum is of independent electrons on a finer mesh, with the empty bands raised by HSE06's shift. Tauc's line is fitted where α is 30,000 to 200,000 per cm, and no gap is given where it ends well below the cells' lowest transitions. The index is at 633 nm, from ε∞ in a finite field, with that spectrum's dispersion.", "check_against_measurements": {"summary": "Against measurements on dense films and bulk glasses of oxides and oxynitrides, this method's mean error, and its root-mean-square error in a change, were: density 1% low and 5% (45 cases); Young's modulus 18% low and 21% (29 cases); index 1% high and 3% (34 cases); dielectric constant κ 3% low and 37% (76 cases); Tauc gap 13% low and 23% (31 cases, and 1 with no value). Over amorphous materials of all sorts, they were 1% high and 2% for 50 bond lengths, and 1% high and 13% for 53 coordination numbers. No formation energy or thermal conductivity was compared.", "properties": {"density": {"bar": "met", "least_change_taken_as_resolved": "12%"}, "Young's modulus": {"bar": "missed, with an error in a change of 21% (23% among films), against a bar of 11% and 64% for predicting no change", "least_change_taken_as_resolved": "26%"}, "refractive index": {"bar": "missed, with an error in a change of 4.1% among films, against a bar of 3.5% and 19% for predicting no change", "least_change_taken_as_resolved": "7%"}, "dielectric constant κ": {"bar": "missed, with an error in a change of 37% (45% among films), against a bar of 15% and 90% for predicting no change", "least_change_taken_as_resolved": "57%"}, "mean bond length": {"bar": "missed, with an error in a change of 2.7% among films, against a bar of 2% and 22% for predicting no change", "least_change_taken_as_resolved": "4%"}, "mean coordination number": {"bar": "missed, with an error in a change of 13% (15% among films), against a bar of 10% and 69% for predicting no change", "least_change_taken_as_resolved": "17%"}}}, "atoms_in_the_cell": {"Ga": 2, "O": 60, "W": 4, "Zn": 23, "Zr": 11}, "density_g_per_cm3": 5.857, "youngs_modulus_gpa": 114.729, "mean_coordination": 5.075, "mean_bond_length_angstrom": 2.013, "formation_energy_ev_per_atom": -2.389, "static_dielectric_constant": 19.751, "refractive_index": 2.088, "bulk_modulus_gpa": 116.568, "shear_modulus_gpa": 42.939, "electronic_dielectric_constant": 4.188, "hse06_gap_between_levels_at_gamma_ev": 4.106, "failures": [], "structure_from_the_learned_potential": {"cubic_cell_side_angstrom": 10.745, "positions_angstrom": {"Ga": [[0.761, 2.615, 5.399], [3.42, 8.617, 8.996]], "O": [[8.558, 1.574, 8.002], [7.225, 8.982, 10.3], [10.31, 0.625, 1.903], [2.552, 2.091, 10.142], [4.652, 8.187, 7.754], [7.615, 1.237, 10.663], [0.181, 1.855, 9.2], [10.663, 8.206, 0.898], [10.636, 5.502, 2.171], [0.514, 5.304, 7.075], [4.283, 2.389, 5.531], [9.652, 10.223, 9.704], [7.261, 8.187, 2.053], [5.414, 6.659, 3.427], [6.853, 3.775, 5.907], [4.574, 9.316, 10.366], [6.503, 6.275, 8.016], [9.818, 3.111, 0.5], [8.763, 0.162, 4.872], [3.038, 0.754, 3.359], [5.457, 10.711, 5.199], [3.23, 4.943, 8.43], [10.446, 8.41, 6.043], [8.557, 4.384, 8.234], [9.35, 3.243, 3.232], [4.983, 1.422, 0.304], [3.06, 10.672, 6.59], [1.51, 2.759, 7.089], [5.933, 3.646, 9.006], [3.835, 1.838, 8.086], [3.443, 8.616, 4.711], [6.913, 8.082, 5.384], [6.078, 0.76, 7.614], [5.351, 2.813, 2.56], [2.032, 7.856, 7.457], [8.72, 5.811, 5.23], [1.905, 10.452, 1.153], [9.824, 2.917, 6.101], [0.49, 10.649, 7.051], [1.393, 7.016, 4.655], [4.118, 4.54, 0.552], [4.034, 4.591, 3.507], [1.71, 3.898, 4.555], [1.589, 2.454, 2.101], [7.251, 0.956, 2.494], [0.525, 1.178, 4.344], [0.664, 4.616, 9.632], [9.462, 7.748, 3.492], [5.316, 6.872, 0.736], [2.515, 7.291, 9.977], [6.991, 3.663, 0.873], [3.916, 5.58, 5.907], [5.113, 9.663, 2.05], [2.548, 6.833, 2.286], [8.301, 5.977, 0.103], [0.941, 9.519, 3.557], [2.214, 10.042, 9.309], [7.442, 5.203, 2.853], [7.978, 9.455, 7.454], [10.262, 7.559, 8.975]], "W": [[6.416, 1.937, 1.266], [5.931, 8.58, 0.855], [4.589, 0.947, 6.547], [1.273, 0.47, 2.713]], "Zn": [[7.103, 2.845, 7.675], [1.036, 3.035, 0.172], [0.695, 9.499, 10.487], [9.987, 9.112, 7.819], [2.335, 4.576, 6.527], [10.496, 6.465, 5.655], [8.505, 3.842, 4.832], [9.787, 9.353, 4.459], [6.539, 8.125, 7.4], [3.484, 0.197, 0.124], [9.675, 1.21, 0.074], [9.052, 7.745, 10.57], [5.112, 4.153, 5.216], [0.539, 3.862, 2.992], [4.541, 6.228, 7.671], [3.305, 2.776, 3.237], [4.325, 10.03, 3.742], [3.324, 6.326, 0.609], [7.215, 9.977, 5.532], [9.606, 0.896, 6.494], [7.18, 5.143, 9.515], [9.034, 1.325, 3.281], [7.698, 5.482, 6.794]], "Zr": [[3.459, 6.658, 4.146], [1.106, 6.395, 8.772], [7.778, 10.743, 9.022], [8.922, 4.586, 1.435], [0.547, 7.385, 2.585], [7.522, 7.061, 3.813], [10.333, 3.533, 8.16], [4.033, 3.46, 9.545], [1.724, 8.957, 5.883], [5.496, 4.938, 2.132], [1.838, 1.07, 8.303]]}}, "structure_relaxed_by_dft": {"cubic_cell_side_angstrom": 10.717, "positions_angstrom": {"Ga": [[0.763, 2.606, 5.392], [3.397, 8.592, 8.95]], "O": [[8.562, 1.578, 7.994], [7.205, 8.954, 10.249], [10.283, 0.62, 1.889], [2.542, 2.082, 10.124], [4.646, 8.186, 7.71], [7.595, 1.248, 10.627], [0.184, 1.827, 9.181], [10.62, 8.172, 0.888], [10.637, 5.483, 2.144], [0.511, 5.279, 7.057], [4.246, 2.402, 5.507], [9.61, 10.178, 9.672], [7.259, 8.181, 2.038], [5.405, 6.654, 3.399], [6.84, 3.763, 5.902], [4.566, 9.279, 10.325], [6.485, 6.266, 8.017], [9.77, 3.106, 0.471], [8.736, 0.164, 4.846], [3.042, 0.759, 3.346], [5.452, 10.704, 5.182], [3.209, 4.945, 8.429], [10.415, 8.398, 6.011], [8.531, 4.378, 8.239], [9.338, 3.23, 3.212], [4.957, 1.423, 0.275], [3.046, 10.647, 6.566], [1.516, 2.755, 7.083], [5.914, 3.626, 8.998], [3.84, 1.826, 8.075], [3.442, 8.602, 4.704], [6.874, 8.055, 5.37], [6.076, 0.782, 7.591], [5.334, 2.791, 2.558], [2.024, 7.831, 7.432], [8.688, 5.803, 5.225], [1.91, 10.383, 1.16], [9.793, 2.918, 6.085], [0.498, 10.625, 7.024], [1.397, 6.989, 4.641], [4.095, 4.522, 0.57], [4.046, 4.584, 3.512], [1.729, 3.881, 4.541], [1.578, 2.435, 2.099], [7.215, 0.916, 2.483], [0.535, 1.153, 4.347], [0.657, 4.598, 9.621], [9.448, 7.711, 3.478], [5.319, 6.832, 0.72], [2.486, 7.283, 9.959], [6.969, 3.653, 0.883], [3.913, 5.574, 5.905], [5.097, 9.655, 2.03], [2.562, 6.828, 2.281], [8.263, 5.977, 0.121], [0.948, 9.486, 3.553], [2.199, 10.017, 9.288], [7.435, 5.174, 2.874], [7.953, 9.441, 7.417], [10.206, 7.528, 8.936]], "W": [[6.389, 1.919, 1.26], [5.916, 8.555, 0.844], [4.568, 0.956, 6.523], [1.275, 0.478, 2.698]], "Zn": [[7.074, 2.821, 7.664], [1.028, 3.032, 0.185], [0.684, 9.455, 10.45], [9.962, 9.092, 7.791], [2.343, 4.56, 6.521], [10.466, 6.447, 5.644], [8.477, 3.841, 4.801], [9.771, 9.338, 4.419], [6.528, 8.106, 7.382], [3.478, 0.183, 0.136], [9.655, 1.195, 0.059], [8.991, 7.761, 10.53], [5.118, 4.159, 5.21], [0.55, 3.867, 2.997], [4.53, 6.219, 7.669], [3.313, 2.764, 3.288], [4.326, 10.006, 3.727], [3.321, 6.317, 0.599], [7.197, 9.949, 5.511], [9.58, 0.898, 6.461], [7.147, 5.121, 9.518], [8.985, 1.319, 3.253], [7.688, 5.465, 6.799]], "Zr": [[3.456, 6.645, 4.145], [1.088, 6.372, 8.75], [7.727, 0.01, 8.986], [8.91, 4.587, 1.429], [0.565, 7.378, 2.574], [7.503, 7.048, 3.8], [10.29, 3.507, 8.161], [4.014, 3.444, 9.536], [1.716, 8.949, 5.859], [5.49, 4.925, 2.123], [1.836, 1.064, 8.28]]}}, "run_times": ["melt and quench on the learned potential PET-MAD-S 1.6 (with VASP's single points, to correct its pressure), 6 runs (100 atoms): 2,185 to 4,380 s each on 16 vCPUs (AMD EPYC, Intel Xeon).", "r²SCAN+rVV10 relaxation in VASP, 6 runs (100 atoms): 610 to 4,135 s each on 16 vCPUs (AMD EPYC, Intel Xeon).", "r²SCAN response to a field in VASP, 4 runs (100 atoms): 3,077 to 3,407 s each on 16 vCPUs (AMD EPYC).", "r²SCAN+rVV10 force constants in VASP, 4 runs (100 atoms): 1,329 to 1,534 s each on 16 vCPUs (AMD EPYC).", "r²SCAN+rVV10 elastic constants in VASP, 6 runs (100 atoms): 1,579 to 2,533 s each on 16 vCPUs (AMD EPYC, Intel Xeon).", "HSE06 levels in VASP, 4 runs (100 atoms): 243 to 505 s each on 16 vCPUs (AMD EPYC, Intel Xeon).", "r²SCAN optical spectrum in VASP, 4 runs (100 atoms): 1,428 to 1,781 s each on 16 vCPUs (AMD EPYC)."]}